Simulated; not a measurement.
{"formula": "La5Au4Ga", "space_group": "P4/mmm", "property": "electric field gradients and quadrupole couplings", "method": {"name": "r²SCAN", "program": "dft", "known_error": "In our tests on 74 crystals, 83 quadrupole couplings of various elements lay typically 10% from the measured ones, and within 25% four times in five, though small ones can be far off."}, "notes": ["Spin–orbit coupling is left out, which can move the gradients at and beside Au. In our tests it moved some heavy elements' by next to nothing, and Bi's in Bi₂Se₃ by over half."], "caution": "Some of these results are doubtful; see the notes after them.", "structure": {"cell": {"a": 3.763, "c": 18.967}, "sites": [["La", "1a", 0, 0, 0], ["La", "2g", 0, 0, 0.2], ["La", "2g", 0, 0, 0.3997], ["Au", "2h", 0.5, 0.5, 0.0992], ["Au", "2h", 0.5, 0.5, 0.2985], ["Ga", "1d", 0.5, 0.5, 0.5]], "relaxed_in": "r²SCAN", "starting_structure": "a calculated one from the Alexandria database"}, "values": {"sites": null}, "ground_state": {"method": "r²SCAN", "program": "dft", "energy_above_hull_meV_per_atom": 62, "magnetic_order": "none"}, "notes_on_the_results": {"notes": ["The gradients are for atoms at rest. Vzz is the tensor's principal value of largest size, in 10²¹ V/m², and η its asymmetry. C_Q is the size of eQVzz/h, for ¹⁹⁷Au, which has spin 3/2 and Q = +547 mb (Stone, IAEA, INDC(NDS)-0833, 2021). A site's number counts its element's sites in the structure's order. None is given as a value, since a gradient at Au didn't settle.", "The gradient at Au1 didn't settle, since its Vzz of about −1.20 changes by 0.32 on a coarser mesh of k-points.", "At Au2, Vzz = +1.02 along c and η = 0, so ¹⁹⁷Au has C_Q = 13.4 MHz and its NQR line at 6.72 MHz. A coarser mesh of k-points changes it by 13%.", "By Löwdin's projections, Au2's d orbitals hold 9.60 electrons, and dxy + dx²−y² − (dxz + dyz)/2 − dz² is 0.00, with z along the axis of Vzz. These counts move charge from anions to cations, so they compare only between sites with like neighbours, and to about 0.03 electron. A positive imbalance makes Vzz more positive, but uneven p orbitals, which aren't counted, often outweigh it.", "Vzz at other sites: La1 +0.07, La2 −1.45, La3 +0.80, Ga −3.70. Vzz at La1 is unsure, since it changes much with the k-points.", "At another element's site that isn't called unsure, a coarser mesh of k-points may change the gradient by up to a quarter, or by 0.04 × 10²¹ V/m² where it is small."]}, "run_times": {"this_property": ["r²SCAN single point with electric field gradients, 2 runs (10 atoms, 800 eV cutoff): 55 s (864 k-points) and 76 s (1,452 k-points) on 16 vCPUs (AMD EPYC).", "r²SCAN single point (10 atoms, 507 k-points): 44 s on 4 vCPUs (AMD EPYC).", "Together these used 38 vCPU-minutes."]}}